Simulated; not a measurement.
{"formula": "Pt9Ga3B4", "space_group": "P-62c", "property": "electric field gradients and quadrupole couplings", "method": {"name": "r²SCAN", "program": "dft", "known_error": "These runs use's own PAW data, which differ from the ground state's."}, "notes": ["The gradients are for atoms at rest. Vzz is the tensor's principal value of largest size. A coupling is the size of eQVzz/h, for the isotope's tabulated quadrupole moment Q (Stone, IAEA, INDC(NDS)-0833, 2021). A site's number counts its element's sites in the structure's order.", "Spin–orbit coupling is left out, which can move the gradients at and beside Pt. In our tests it moved some heavy elements' by next to nothing, and Bi's in Bi₂Se₃ by over half."], "caution": "Some of these results are doubtful; see the notes after them.", "values": {"sites": {"Pt1": {"Vzz_1e21_V_per_m2": 13.1, "asymmetry": 0.34, "Vzz_axis": "along c"}, "Pt2": {"Vzz_1e21_V_per_m2": -16.0, "asymmetry": 0.41, "Vzz_axis": "at right angles to c (towards a neighbouring B)"}, "Ga": {"Vzz_1e21_V_per_m2": 7.86, "asymmetry": 0.69, "isotope": "69Ga", "quadrupole_coupling_size_MHz": 32.5, "highest_NQR_line_MHz": 17.5}, "B1": {"Vzz_1e21_V_per_m2": -0.98, "asymmetry": 0.0, "isotope": "11B", "quadrupole_coupling_size_MHz": 0.958, "highest_NQR_line_MHz": 0.479}, "B2": {"Vzz_1e21_V_per_m2": -0.52, "asymmetry": 0.25, "isotope": "11B", "quadrupole_coupling_size_MHz": 0.511, "highest_NQR_line_MHz": 0.258}}}, "structure": {"cell": {"a": 8.729, "c": 6.54}, "sites": [["Pt", "6h", 0.1852, 0.0073, 0.25], ["Pt", "12i", 0.1847, 0.7252, 0.0223], ["Ga", "6h", 0.4929, 0.0574, 0.25], ["B", "2c", "1/3", "2/3", 0.25], ["B", "6g", 0.8199, 0, 0]], "relaxed_in": "r²SCAN", "starting_structure": "a measured one from the Crystallography Open Database"}, "ground_state": {"method": "r²SCAN", "program": "dft", "energy_above_hull_meV_per_atom": 0, "magnetic_order": "none"}, "notes_on_the_results": {"notes": ["By Löwdin's projections in the DFT code, Pt1's d orbitals hold 8.80 electrons, and dxy + dx²−y² − (dxz + dyz)/2 − dz² is +0.07, with z along the axis of Vzz; Pt2's d orbitals hold 8.88 electrons, and dxy + dx²−y² − (dxz + dyz)/2 − dz² is +0.22, with z along the axis of Vzz. These counts move charge from anions to cations, so they compare only between sites with like neighbours, and to about 0.03 electron. A positive imbalance makes Vzz more positive, but uneven p orbitals, which aren't counted, often outweigh it.", "The gradient at Pt1 and Pt2 is what is left of large parts that cancel.", "At Ga, B1 and B2, a coarser mesh of k-points may change the gradient by up to a quarter, or by 0.04 × 10²¹ V/m² where it is small.", "We haven't compared a gradient at Pt1 and Pt2 with measurement, so the known error doesn't cover it."]}, "run_times": {"this_property": ["r²SCAN single point with electric field gradients (32 atoms, 288 k-points): 1.9 min on 4 vCPUs (Intel Xeon).", "r²SCAN single point with electric field gradients on a coarser k-mesh as a check (32 atoms, 175 k-points): 3.1 min on 4 vCPUs (Intel Xeon).", "r²SCAN single point (32 atoms, 288 k-points): 62 s on 16 vCPUs (AMD EPYC).", "Together these used 37 vCPU-minutes."]}}